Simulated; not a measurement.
{"property": "capture of carriers at a defect's level", "host": "monoclinic HfO₂", "formula": "HfO2", "space_group": "P2_1/c", "defect": "Lu on a site of Hf next to Y on a site of Hf", "symbol": "Lu_Hf–Y_Hf", "level": "(-1/-2)", "method": "Every value is calculated by DFT, and not measured, in our plane-wave PAW DFT code. Each is under its method's name: the screened hybrid HSE06; DD-r²SCAN, which is r²SCAN with a share of 1/ε∞ = 0.22 of unscreened exact exchange; the middle-range hybrid HISS; or plain r²SCAN, whose gap is too narrow. The cell has 144 sites, on r²SCAN's lattice, with one mean-value k-point and smooth cutoffs centred on 510 eV (HSE06 and HISS) and 540 eV (DD-r²SCAN and r²SCAN). Each charge's start came from a search of many sites, shapes and spins in r²SCAN and HSE06, on an earlier build. HSE06 relaxed those starts. To find two states that a downhill path joins, one charge's structure is then given the other charge and relaxed. Each method relaxed both states at those spins, and followed each along the line through the minima, with closed shells kept unpolarised. Lower electronic states were searched for at both minima's structures, and not at the other points. The points take a looser SCF tolerance than the default, which moved a test's energy by under 0.2 meV. Where the carrier leaves its orbital on the defect, the difference of the two curves is extended as a straight line. Levels have Kumagai and Oba's correction (Phys. Rev. B 89, 195205), and count from that method's own band edges. The ions beyond the cell are added, as a second vibration that a point charge displaces, to the relaxation energies, Huang–Rhys factors, light, barriers and cross-sections. Cross-sections follow Alkauskas, Yan and Van de Walle (Phys. Rev. B 90, 075202), on each method's anharmonic curves. All take HSE06's electron–phonon coupling with the bands within 26 meV of the edge, uncorrected for the cell's charge, and a point charge's Sommerfeld factor at HSE06's harmonic mean mass. That analysis is by our own code. There is no spin–orbit coupling, dispersion term, vibrational entropy or narrowing of the gap by vibrations.", "lab_check": {"result": "This kind missed most of the marks that were set before it was compared with measurements. Only its levels passed. The figures are HSE06's, mostly for Si, Ge and GaN, and no gate oxide or silicon nitride was checked.", "levels": "Passed in HSE06 and DD-r²SCAN, and missed in the other two. 55 of 57 were found, and missed by 0.13 eV on average (10% of the gap), and by up to 0.67. DD-r²SCAN's missed by 0.13, HISS's by 0.18 and r²SCAN's by 0.28. Differences within a host missed by 0.14 eV, which is 90% of their mean size, though those over 0.2 eV had the right sign in 93% of pairs. The only three in oxides (Ga₂O₃ and ZnO) were all about 0.4 eV too shallow (34 to 71% of their depth). HSE06's gaps of GaN and AlN are 8% too narrow, and the other hybrids' 5 to 16% too wide. Oxides' gaps may be further off.", "relaxation_energies": "Missed. 20 were too large by 0.17 eV on average (53% of the measured mean), as an offset and not a factor, and the other hybrids' were larger still. In GaN about 0.07 eV of that comes from how the measured ones are defined. Changes within a host were good to 28%, and those over 0.1 eV had the right sign in 96% of pairs. Ten phonon energies were 37% too low, largely as they leave out the ions beyond the cell.", "light": "Missed. All 16 energies were too low, by 0.45 eV on average (17%; DD-r²SCAN's missed by 12% and HISS's by 11%) and by up to 1.3 in ZnO, though changes over 0.2 eV within a host all had the right sign. Ten widths in GaN were within 11% on average, but their order was unreliable.", "cross_sections": "Missed badly. 30 of 44 got a value. The 16 that release under three times their relaxation energy were off by a median factor of 10, and by up to 10⁵. The other 14 were off by a median factor of about 6,000, and by up to 10¹⁰ or more, nearly all too low, as were all 7 at attractive centres.", "barriers": "Missed. The cross-sections' own had a value for only 11, which missed by 0.02 eV on average, or as much as their size. Of the 16 classical barriers on the curves, 8 were under 0.1 eV, and the rest were 0.12 to 2.3 eV. So a high barrier or a small cross-section here doesn't show that the real capture is slow."}, "known_error": "A random sample, of 69 levels of 25 defects, was repeated in HSE06 in a cell about twice as large, at one k-point. In gaps over 2 eV the levels moved by 0.3% of the gap on average, the relaxation energies by 1.5% of their mean and the barriers by 5% of theirs. In narrower gaps those were 1.3%, 7% and 27%, the last mostly in a few cases. Cross-sections typically moved under twofold, but at worst by over 10⁵ (in Ge). By the later, fuller set of those repeats, about one in nine distances between the minima, and one in seven Huang–Rhys factors, moved by 10% or more. Searching 26 crossings in all coordinates changed their barriers by about 20% of their mean, and lowered 5 by over 0.1 eV. In a small cell, VASP's HSE06 repeated 172 sums of the two relaxation energies to 0.3% of their mean in the wider gaps, and to 0.5% in the narrower. In one more it ended in another electronic state, and was 55% higher. A barrier that rests on an extended curve is rough. Searching 61 defects again, with three times the random moves, found a lower state at 7 of their 183 stable charges (4%).", "definitions": "Q is the mass-weighted distance along the straight line from the higher charge's minimum (x = 0) to the lower's (x = 1). A charge's relaxation energy is its energy at the other's structure above its own minimum. Its phonon energy is from the cell's curvature along Q about that minimum, and its Huang–Rhys factor counts the phonons in its relaxation. A barrier on the curves is the least classical energy at which the two states meet, with the carrier at its band's edge. Tunnelling or a crossing off the line can make a real activation energy far lower, and a repulsive centre's field adds to it. Marcus's is (released − λ)²/4λ, for the mean relaxation energy λ, where the two are within twofold. A capture is inverted if it releases more than the final charge's relaxation energy. Light's energies are vertical ones, between the level and that band's edge. They're given where they lie in the gap and both charges keep the carrier on the defect, and don't show that it glows. A width is at half height, for a Gaussian. It takes one vibration along the line for all those in the cell, and so is narrower than they would give wherever soft and stiff ones both take part. A cross-section is for direct capture by many phonons alone, into one final structure, and is the coefficient over √(3kT/m), with the density-of-states mass. It leaves out capture through excited or hydrogen-like states, other vibrations, Auger capture and light, so a real one can be far larger. The carrier is taken to be in its band, though many oxides trap holes by themselves. A host's atom between the sites, with an empty site beside it, has sometimes just swung aside by about 1 Å, with its bonds whole. A small v is a vacancy.", "notes_with_values_in_HSE06_unless_they_name_another_method": ["In this host HSE06 traps a hole with no defect, about 0.11 eV from its band's edge. So a defect binds one only by as much as its level is deeper than that.", "Some of these results are doubtful; see the notes after them."], "band_gap_eV": {"HSE06": 5.72, "DD-r²SCAN": 6.58, "HISS": 6.58, "r²SCAN": 4.59}, "level_above_valence_band_eV": {"HSE06": 0.93, "DD-r²SCAN": 1.43, "HISS": 1.5, "r²SCAN": 0.33}, "distance_between_the_minima_u½Å": {"HSE06": 3.36, "DD-r²SCAN": 3.49, "HISS": 3.58, "r²SCAN": 1.83}, "longest_move_of_an_atom_Å": {"HSE06": 0.18, "DD-r²SCAN": 0.19, "HISS": 0.19, "r²SCAN": 0.1}, "part_of_each_relaxation_energy_from_ions_beyond_the_cell_eV": 0.28, "states": [{"charge": -1, "net_spin_μB": 1, "structure_in_HSE06": "One Lu lies on a 7-fold site of Hf, with 7 O at 2.15 to 2.28 Å. One Y lies on a 7-fold site of Hf, with 7 O at 2.16 to 2.34 Å. Those two atoms are 3.59 Å apart.", "relaxation_is_a_rough_one_from_an_extended_curve_in": "HSE06, DD-r²SCAN and r²SCAN", "relaxation_energy_eV": {"HSE06": 0.95, "DD-r²SCAN": 1.18, "HISS": 1.33, "r²SCAN": 0.42}, "phonon_energy_meV": {"HSE06": 25, "DD-r²SCAN": 26, "HISS": 27, "r²SCAN": 16}, "Huang_Rhys_factor": {"HSE06": 30.0, "DD-r²SCAN": 38.0, "HISS": 42.0, "r²SCAN": 12.0}}, {"charge": -2, "net_spin_μB": 0, "structure_in_HSE06": "One Lu lies on a 7-fold site of Hf, with 7 O at 2.12 to 2.31 Å. One Y lies on a 7-fold site of Hf, with 7 O at 2.17 to 2.36 Å. Those two atoms are 3.45 Å apart.", "relaxation_energy_eV": {"HSE06": 1.28, "DD-r²SCAN": 1.36, "HISS": 1.43, "r²SCAN": 0.62}, "phonon_energy_meV": {"HSE06": 28, "DD-r²SCAN": 28, "HISS": 29, "r²SCAN": 29}, "Huang_Rhys_factor": {"HSE06": 39.0, "DD-r²SCAN": 42.0, "HISS": 44.0, "r²SCAN": 15.0}}], "electron_capture": {"reaction": "Lu_Hf–Y_Hf(-1) + e⁻ → Lu_Hf–Y_Hf(-2)", "centre": "repulsive", "energy_released_eV": {"HSE06": 4.79, "DD-r²SCAN": 5.15, "HISS": 5.08, "r²SCAN": 4.26}, "barrier_rests_on_an_extended_curve_in": "r²SCAN", "barrier_on_the_curves_eV": {"HSE06": "over 2.5", "DD-r²SCAN": "over 2.5", "HISS": "over 2.5", "r²SCAN": "over 2.5"}, "Marcus's_barrier_eV": {"HSE06": "over 2.5", "DD-r²SCAN": "over 2.5", "HISS": 2.46, "r²SCAN": "over 2.5"}, "emitted_light_eV": {"HSE06": 3.51, "DD-r²SCAN": 3.79, "HISS": 3.64, "r²SCAN": 3.64}, "its_width_at_0_K_eV": {"HSE06": 0.53, "DD-r²SCAN": 0.54, "HISS": 0.55, "r²SCAN": 0.48}, "absorbed_light_that_frees_the_carrier_eV": {"HISS": 6.41}, "doubts_on_the_cross_section": "In HSE06 the capture releases over three times its relaxation energy, where one vibration gives far too little, and other routes usually take over. The coupling along the line is very weak, as it is where symmetry forbids it, so other vibrations, or a band just past the edge, may carry the capture.", "direct_multiphonon_cross_section_at_300_K_cm²": {"HSE06": "under 1e-24", "DD-r²SCAN": "under 1e-24", "HISS": "under 1e-24", "r²SCAN": "under 1e-24"}, "in_HSE06": {"coupling_eV_per_u½Å": 0.0033, "coupling_taken_at": "Lu_Hf–Y_Hf(-1)", "Sommerfeld_factor_at_300_K": 0.009}}, "hole_capture": {"reaction": "Lu_Hf–Y_Hf(-2) + h⁺ → Lu_Hf–Y_Hf(-1)", "centre": "attractive", "energy_released_eV": {"HSE06": 0.93, "DD-r²SCAN": 1.43, "HISS": 1.5, "r²SCAN": 0.33}, "barrier_rests_on_an_extended_curve_in": "HSE06, DD-r²SCAN, HISS and r²SCAN", "barrier_on_the_curves_eV": {"HSE06": 0.0, "DD-r²SCAN": 0.02, "HISS": 0.01, "r²SCAN": 0.01}, "Marcus's_barrier_eV": {"HSE06": 0.01, "DD-r²SCAN": 0.01, "HISS": 0.0, "r²SCAN": 0.02}, "emitted_light_eV": {"HISS": 0.17}, "absorbed_light_that_frees_the_carrier_eV": {"HSE06": 2.21, "DD-r²SCAN": 2.79, "HISS": 2.93, "r²SCAN": 0.95}, "doubts_on_the_cross_section": "A value over 1.4e-14 cm² passes what s-wave scattering allows at 300 K, so it only shows that the capture is very fast.", "direct_multiphonon_cross_section_at_300_K_cm²": {"HSE06": 4.8e-12, "DD-r²SCAN": 3.1e-12, "HISS": 4.1e-12, "r²SCAN": 1.5e-12}, "its_range_among_the_hybrids_in_decades": 0.2, "in_HSE06": {"coupling_eV_per_u½Å": 0.057, "coupling_taken_at": "Lu_Hf–Y_Hf(-1)", "Sommerfeld_factor_at_300_K": 30.0, "coefficient_at_300_K_cm³_per_s": 3.2e-05, "cross_section_cm²": {"150 K": 1.1e-11, "450 K": 2.8e-12}, "its_activation_energy_near_300_K_eV": -0.03}}, "agreement_between_methods": {"the_level_lies": {"in the gap's lower half": "HSE06, DD-r²SCAN, HISS and r²SCAN"}, "the_lower_barrier_on_the_curves_is": {"the hole's": "HSE06, DD-r²SCAN, HISS and r²SCAN"}, "the_electron's_capture_is": {"inverted": "HSE06, DD-r²SCAN, HISS and r²SCAN"}, "the_hole's_capture_is": {"not inverted": "HSE06 and r²SCAN", "inverted": "DD-r²SCAN and HISS"}, "range_of_λ_among_the_hybrids_as_percent_of_its_mean": 21}, "atoms_in_HSE06": {"orbital_that_takes_the_carrier": "By Löwdin's projections at x = 0.5 and one k-point, which can make like atoms differ, it has 61% on O7 (mostly p) and 10% on O13 (mostly p), and 3% on the half of the atoms that is furthest from the defect.", "bonds_and_near_distances_that_change_most_Å_from_-1_to_-2": ["Hf1–O7 2.100 → 1.954", "Hf1–O14 2.108 → 2.240", "O7–Y1 2.341 → 2.222", "O7–Lu1 2.227 → 2.117", "Hf1–O15 2.154 → 2.260", "O6–Lu1 2.222 → 2.314"], "columns": "atom | place at x = 0, in Å from the defect's middle | move to x = 1, in Å | moments at x = 0 and 1, in μB | Bader charges likewise", "nearest_atoms": ["Lu1 | -0.26 -1.16 1.35 | 0.08 0.07 -0.03 | 0.01 0.00 | 2.23 2.22", "Y1 | 0.26 1.16 -1.35 | 0.01 -0.04 0.05 | 0.01 0.00 | 2.26 2.25", "O1 | 1.65 -2.11 1.57 | -0.01 -0.08 0.06 | 0.04 0.00 | -1.36 -1.37", "O2 | 1.45 -0.53 -1.99 | 0.01 0.00 -0.05 | 0.03 0.00 | -1.36 -1.37", "O3 | 2.12 2.22 -0.96 | 0.00 -0.02 -0.04 | 0.00 0.00 | -1.37 -1.37", "O4 | -0.88 -2.64 -0.16 | 0.02 0.02 -0.01 | 0.00 0.00 | -1.41 -1.41", "O5 | -0.46 2.65 -2.80 | 0.01 -0.01 0.01 | 0.00 0.00 | -1.42 -1.42", "O6 | -1.33 -2.69 2.55 | 0.01 0.00 -0.01 | 0.00 0.00 | -1.41 -1.41", "O7 | 1.12 0.48 0.72 | -0.06 0.03 -0.03 | 0.77 0.00 | -0.85 -1.37", "O8 | 0.57 -0.41 3.30 | 0.00 -0.03 0.03 | 0.01 0.00 | -1.36 -1.36", "O9 | -1.83 0.09 2.38 | 0.01 0.00 0.00 | 0.00 0.00 | -1.42 -1.42", "O10 | -1.39 -0.04 -0.29 | -0.06 0.00 -0.01 | 0.00 0.00 | -1.43 -1.42", "O11 | -0.89 2.70 -0.07 | -0.02 0.02 0.00 | 0.01 0.00 | -1.41 -1.41", "O12 | -0.91 0.01 -3.00 | 0.00 -0.01 0.00 | 0.00 0.00 | -1.41 -1.42", "Hf1 | 2.89 1.60 0.88 | -0.17 -0.07 -0.01 | 0.00 0.00 | 2.75 2.74", "O13 | 1.52 2.94 1.60 | 0.04 0.14 -0.01 | 0.08 0.00 | -1.33 -1.37", "O14 | 4.42 2.67 -0.09 | -0.03 -0.02 -0.01 | 0.00 0.00 | -1.40 -1.41", "O15 | 3.89 2.59 2.51 | -0.02 -0.02 0.01 | 0.00 0.00 | -1.41 -1.42"]}, "curves_in_HSE06": {"columns": "x | Q in u½Å | the cell's energy in eV above its own minimum, of Lu_Hf–Y_Hf(-1) | of Lu_Hf–Y_Hf(-2). Brackets mark a point that the curve leaves out, as one charge's electrons are changing their state there or before it, and a dash one that wasn't obtained.", "points": ["-1.67 | -5.63 | 2.605 | 6.664", "-1.24 | -4.16 | 1.404 | 4.720", "-0.82 | -2.75 | 0.606 | 3.163", "-0.41 | -1.39 | 0.151 | 1.941", "0.00 | 0.00 | 0.000 | 0.993", "0.25 | 0.84 | 0.052 | 0.567", "0.50 | 1.68 | 0.199 | 0.256", "0.75 | 2.52 | 0.401 | 0.065", "1.00 | 3.36 | (0.563) | 0.000", "1.37 | 4.61 | (0.760) | 0.148", "1.74 | 5.85 | (1.209) | 0.612", "2.10 | 7.07 | – | 1.414", "2.47 | 8.32 | – | 2.617"]}, "host_crystal": {"primitive_cell_Å": ["5.1136 0.0000 -0.0068", "0.0000 5.1816 0.0000", "-0.8647 0.0000 5.2237"], "supercell_matrix": [[-1, 2, -1], [1, 2, 1], [2, -1, -1]], "nearest_image_Å": 12.4, "means_over_directions_in_r²SCAN": {"optical_permittivity": 4.55, "static_permittivity": 17.6, "mean_longitudinal_optical_phonon_meV": 83}, "masses_of_one_band_and_valley_in_HSE06": {"electron": {"density_of_states": 1.6, "harmonic_mean": 1.3}, "hole": {"density_of_states": 3.1, "harmonic_mean": 2.7}}}, "notes_on_the_results": {"notes_with_values_in_HSE06_unless_they_name_another_method": ["Lu_Hf–Y_Hf(-1) is never the lowest charge (a negative U), by at least 0.28 eV: 0 and -2 are equal at 1.13 eV from the valence band's edge.", "This Lu_Hf–Y_Hf(-2) lies 0.08 eV above the lowest that was found at that charge, and so is metastable. The level between the two charges' lowest states is at 0.85 eV from the valence band's edge.", "In the search for starts this pair at -2 lay above its separated parts at every Fermi level, so there it isn't bound, and would last only while they can't move."]}, "run_times": ["HSE06 relaxation and search for lower electronic states in our DFT code, 4 runs (144 atoms): 33 to 60 s each on one H100.", "HSE06 in our DFT code: both charges' relaxations, the points of both curves, and the searches for lower electronic states (144 atoms): 264 s on one H100.", "HSE06 relaxation of the perfect supercell, and band edges in the primitive cell, in our DFT code (144 atoms): 19 s on one H200.", "HSE06 electron–phonon couplings with the band edges in our DFT code (144 atoms): 189 s on one H100.", "DD-r²SCAN in our DFT code: both charges' relaxations, the points of both curves, and the searches for lower electronic states (144 atoms): 333 s on one H100.", "DD-r²SCAN relaxation of the perfect supercell, and band edges in the primitive cell, in our DFT code (144 atoms): 17 s on one H200.", "HISS in our DFT code: both charges' relaxations, the points of both curves, and the searches for lower electronic states (144 atoms): 321 s on one H100.", "HISS relaxation of the perfect supercell, and band edges in the primitive cell, in our DFT code (144 atoms): 49 s on one H200.", "r²SCAN in our DFT code: both charges' relaxations, the points of both curves, and the searches for lower electronic states (144 atoms): 1,109 s on 32 vCPUs (Intel Xeon 6975P-C).", "r²SCAN relaxation of the perfect supercell, and band edges in the primitive cell, in our DFT code (144 atoms): 20 s on 32 vCPUs (AMD EPYC)."]}